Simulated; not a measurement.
{"formula": "Na2Mg(SO4)2·4H2O", "space_group": "P2_1/c", "property": "band gap", "method": {"name": "HSE06, without phonons or spin–orbit coupling, but for the values that name the coupling", "program": "dft"}, "notes": ["Coordinates of k are in the reciprocal axes of the conventional cell."], "values": {"band_gap_eV": 7.28, "gap_type": "direct", "valence_top_at": "Γ", "conduction_bottom_at": "Γ", "least_direct_gap_eV": 7.28, "band_gap_with_spin_orbit_eV": 7.28}, "structure": {"cell": {"a": 5.451, "b": 8.244, "c": 11.077, "beta": 100.17}, "sites": [["Na", "4e", 0.1218, 0.0741, 0.364], ["Mg", "2a", 0, 0, 0], ["H", "4e", 0.2211, 0.6368, 0.3412], ["H", "4e", 0.2322, 0.0527, 0.8175], ["H", "4e", 0.2368, 0.723, 0.0127], ["H", "4e", 0.3294, 0.6997, 0.6381], ["S", "4e", 0.3777, 0.2101, 0.6364], ["O", "4e", 0.1236, 0.5358, 0.3364], ["O", "4e", 0.1789, 0.7116, 0.5758], ["O", "4e", 0.2165, 0.0779, 0.5805], ["O", "4e", 0.3116, 0.1357, 0.0706], ["O", "4e", 0.3566, 0.2284, 0.7684], ["O", "4e", 0.356, 0.6734, 0.8687]], "relaxed_in": "r²SCAN", "starting_structure": "a measured one from the Crystallography Open Database"}, "ground_state": {"method": "r²SCAN", "program": "dft", "energy_above_hull_meV_per_atom": 0, "band_gap_eV": 6.07, "magnetic_order": "none"}, "notes_on_the_results": {"notes": ["The valence bands are as high at a point near k = (0.17, 0, −0.22), to within 0.01 eV.", "Spin–orbit coupling doesn't change the gap in r²SCAN on this structure, and so is taken not to change HSE06's."], "on_the_method": {"known_error": "In our tests on 19 crystals other than halides to which it gave over 6 eV, HSE06 missed the measured gap, mostly an edge of absorption, by 0.65 eV on average, and was usually too narrow."}}, "run_times": {"this_property": ["HSE06 single point with band energies (50 atoms, 18 k-points, bands at 7 k-points): 53 s on 16 vCPUs (AMD EPYC).", "r²SCAN+SOC single point with band energies (50 atoms, 24 k-points, with a search for the band edges over many further k-points): 34 s on 16 vCPUs (AMD EPYC).", "Together these used 23 vCPU-minutes.", "Of these, the runs added for a study of the band edges with spin–orbit coupling (methods run: r²SCAN+SOC) used 9.1 vCPU-minutes.", "A calculation may also rest on runs that weren't added for it."]}}